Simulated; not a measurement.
{"formula": "AgHI2", "space_group": "Pccm", "property": "effective masses", "method": {"name": "r²SCAN+rVV10 without spin–orbit coupling or phonons, as the bare bands' conductivity masses, averaged over each edge's carriers at 300 K", "program": "The DFT code and BoltzTraP2 26.3.1", "known_error": "In our tests against HSE06 with spin–orbit coupling, r²SCAN's mean masses were 8% off for the electrons of 12 semiconductors and 13% off for the holes of nine, which were mostly too light."}, "notes": ["The layers lie in the ac plane.", "A carrier's mass is the harmonic mean over directions.", "The distance to the next band is the least at one k-point, among the states within 0.1 eV of the edge.", "Spin–orbit coupling on its heavy atoms can change the masses markedly.", "The remaining notes are on the crystal's structure and ground state.", "r²SCAN+rVV10 puts Cu's and Ag's filled d levels too high, so such a compound's gap is typically 1 to 2 eV too narrow, and can close.", "With spin–orbit coupling a gap in r²SCAN+rVV10 is usually too narrow, so it needn't be nearer the real one than the gap without."], "values": {"electron_mass_mₑ": 0.3, "electron_masses_by_direction_mₑ": {"along b": 0.28, "along c": 0.31, "along a": 0.31}, "electron_mass_within_layers_mₑ": 0.31, "electron_density_of_states_mass_mₑ": 0.29, "effective_density_of_conduction_states_at_300_K_per_cm3": 3.9e+18, "conduction_bottom_at": "Γ", "distance_to_the_next_conduction_band_eV": 0.3, "hole_mass_mₑ": 1.0, "hole_masses_by_direction_mₑ": {"along a": 0.76, "along b": 1.2, "along c": 1.3}, "hole_mass_within_layers_mₑ": 0.97, "hole_density_of_states_mass_mₑ": 1.1, "effective_density_of_valence_states_at_300_K_per_cm3": 3.1e+19, "valence_top_at": "Γ", "distance_to_the_next_valence_band_eV": 0.0}, "structure": {"cell": {"a": 5.991, "b": 6.029, "c": 6.625}, "sites": [["Ag", "2e", 0, 0, 0.25], ["H", "2d", 0.5, 0, 0], ["I", "4q", 0.2948, 0.2463, 0]], "relaxed_in": "r²SCAN+rVV10", "starting_structure": "a calculated one from the Alexandria database"}, "ground_state": {"method": "r²SCAN+rVV10", "program": "dft", "energy_above_hull_meV_per_atom": 42, "magnetic_order": "none"}, "run_times": {"this_property": ["r²SCAN+rVV10 single point with band energies, 2 runs (8 atoms, 36 k-points): 15 s (bands at 54 k-points) and 23 s (bands at 56 k-points) on 4 vCPUs (Intel Xeon).", "r²SCAN+rVV10 single point with band energies, 4 runs (8 atoms, 36 k-points): from 9 s (bands at 274 k-points) to 13 s (bands at 320 k-points) on 16 vCPUs (Intel Xeon), summing to 43 s.", "BoltzTraP2, band interpolation and Boltzmann transport (8 atoms, 6 bands, 613 irreducible k-points): 20 s on 4 vCPUs (AMD EPYC).", "Together these used 15 vCPU-minutes."]}}